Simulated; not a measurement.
{"formula": "Mn2CoAl", "space_group": "F-43m", "property": "surface energy and work function", "of": {"face": "(1 1 0)", "termination": "Mn2CoAl, with Mn2CoAl at 2.06 Å beneath it as cut"}, "method": {"name": "r²SCAN on a slab", "program": "dft", "known_error": "In our r²SCAN tests on four faces of Fe and Ni, work functions were 0.25 to 1.0 eV too low, and Fe's mean surface energy matched measurement; other magnets' are untested."}, "notes": ["The slab was started in the crystal's magnetic order, and no other was tried at the face.", "The surface stress is rough: in our test on one face of a metal, it went from 0.8 to 1.9 N/m with the mesh and the thickness.", "The moments are sizes, for each element's outermost atoms, however deep those lie. Each is within a sphere whose radius is about 0.4 of its atom's shortest bond, so a change in that bond at the face changes the value by that alone.", "The cut breaks 24.9 Mn–Al (2.53 to 2.92 Å), 24.9 Mn–Co (2.53 to 2.92 Å), 8.3 Co–Al (2.53 Å) and 8.3 Mn–Mn (2.53 Å) bonds per nm², for the two new faces together.", "The slab is bare and stoichiometric. A learned potential (PET-OMat) chose its cut and starting positions, from which r²SCAN relaxed it. A reconstruction may have been missed, and no other thickness was tried.", "The remaining notes are on the crystal's structure and ground state.", "A real form can lie above another if it is made at high pressure or temperature. DFT can also misrank two forms, as r²SCAN puts rutile above anatase, and hcp Co above bcc.", "r²SCAN puts the magnetic metals Cr, Fe and Co too low in energy beside many of their compounds, so one that has been made can seem unstable, most of all where that element is among its competing phases.", "r²SCAN can give a metal moments that are too large, or that the real one lacks, and can choose the wrong order.", "r²SCAN's large moments on Mn made several metals' volumes over 5% too large in our tests."], "caution": "The crystal's structure or ground state is in some doubt; see the notes after the results.", "structure": {"cell": {"a": 5.837}, "sites": [["Mn", "4a", 0, 0, 0], ["Mn", "4c", 0.25, 0.25, 0.25], ["Co", "4b", 0.5, 0.5, 0.5], ["Al", "4d", 0.75, 0.75, 0.75]], "relaxed_in": "r²SCAN", "starting_structure": "a calculated one from the Materials Project", "slab": {"atoms": 20, "thickness_A": 10.3, "surface_cell": {"a": 4.13, "b": 5.84, "gamma": 90.0}}}, "values": {"surface_energy_J_per_m2": 2.11, "work_function_eV": 4.77, "tensile_surface_stress_averaged_over_directions_N_per_m": 0.3, "outer_atoms_move_out_from_slab_middle_A": {"Mn": 0.06, "Co": -0.04, "Al": 0.09}, "moment_within_spheres_of_topmost_atoms_μB": {"Mn": 3.71, "Co": 1.52}, "their_moment_within_spheres_in_the_crystal_μB": {"Mn": {"least": 2.79, "greatest": 3.37}, "Co": 1.47}}, "ground_state": {"method": "r²SCAN", "program": "dft", "energy_above_hull_meV_per_atom": 29, "magnetic_order": "ferrimagnetic"}, "notes_on_the_results": {"notes": ["The remaining notes are on the crystal's structure and ground state.", "The crystal lies 29 meV per atom above another structure of this formula, one from our own calculations in space group Fm-3m."]}, "run_times": {"this_property": ["The learned potential PET-OMat, first guess at the structure, which DFT may not use (4 atoms): 10 s on 4 vCPUs (AMD EPYC).", "The learned potential PET-OMat, screening and relaxations of candidate slabs, 3 runs (at most 96 atoms): from 19 s (1 face) to 52 s (7 faces) on 16 vCPUs (Intel Xeon), summing to 98 s.", "r²SCAN relaxation in a fixed cell, 4 runs (spin-polarised, cell with vacuum): from 3.5 min (16 atoms, 81 k-points, 4 steps) to 43 min (32 atoms, 54 k-points, 6 steps) on 16 vCPUs, summing to 62 min.", "r²SCAN single point, 5 runs (spin-polarised): from 99 s (16 atoms, 196 k-points, cell with vacuum) to 10 min (32 atoms, 112 k-points, cell with vacuum) on 16 vCPUs, summing to 28 min.", "r²SCAN single point, 3 runs (4 atoms, spin-polarised): from 1.9 min (3,920 k-points) to 4.0 min (4,480 k-points) on 4 vCPUs (AMD EPYC), summing to 8.0 min.", "r²SCAN relaxation in a fixed cell, with its SCF unconverged (16 atoms, 81 k-points, spin-polarised, cell with vacuum, 2 steps): 2.1 min on 16 vCPUs (AMD EPYC).", "Together these used 26 vCPU-hours.", "These runs were for 4 cuts of its faces together."]}}